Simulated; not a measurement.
{"formula": "MoS2", "space_group": "P6_3/mmc", "property": "point defect", "of": {"defect": "Nb on Mo's site"}, "method": {"name": "r²SCAN+rVV10 supercell at one k-point, searched from several starting structures in PBEsol, relaxed in VASP, given its energies by single points in our DFT code, corrected for its size, and set against HSE06's band edges, with VASP's changes of energy in a larger supercell of 114 atoms", "program": "VASP 6.6.1 for the supercells' structures, with our DFT code for their energies, our DFT code for the band edges and the permittivity, and pydefect 0.10.1 for the correction", "known_error": "Twenty-four acceptors' levels were 0.26 eV from measured ones on average, and mostly too deep; formation energies were 0.5 eV off for Schottky and Frenkel pairs, nearly all in halides, and a like calculation of neutral oxygen vacancies was 0.8 eV off; those tests had no larger supercell, with which 21 acceptors' error fell from 0.22 to 0.16 eV. All those tests but the oxygen vacancies' had VASP's energies for the supercells, and not our DFT code's. The cells weren't relaxed again in our DFT code, which would usually change the energies only slightly."}, "notes": ["Charges from +1 to −1 were calculated, in a supercell of 54 atoms whose images lie 9.5 Å apart. There, at one mean-value k-point, away from Γ, VASP relaxed nine defect structures with PBEsol, and then, with r²SCAN+rVV10, the best at each charge that the defect held. A relaxation stops, often at its first step in the second functional, once it is predicted to gain under 4 meV more in the first or 8 meV in the second, and that gain is counted. One that runs out of steps may have up to 50 meV left. The size correction (after Kumagai and Oba) uses a static permittivity of 5.8 to 14.8 by axis.", "Where Nb has a partly filled d or f shell, its levels are less sure, since r²SCAN misplaces such a shell.", "Only the nearest neighbours are listed, so longer bonds may be left out."], "caution": "Some of these results are doubtful; see the notes after them.", "structure": {"cell": {"a": 3.173, "c": 12.435}, "sites": [["Mo", "2c", "1/3", "2/3", 0.25], ["S", "4f", "1/3", "2/3", 0.6249]], "relaxed_in": "r²SCAN+rVV10", "starting_structure": "a measured one from the Crystallography Open Database"}, "values": {"host_band_gap_eV": 1.47, "stable_charges": [0, -1], "transition_levels": [{"charges": "0/-1", "above_valence_band_eV": 0.09, "below_conduction_band_eV": 1.39, "kind": "shallow acceptor"}], "formation_energy_with_fermi_level_at_valence_band_top_eV": {"0": 0.15, "-1": 0.24}, "formation_energy_with_fermi_level_in_mid_gap_eV": -0.5, "growth_for_these_energies": {"favours_the_defect": "most", "chemical_potentials_from_elements_at_0_K_eV": {"Nb": -2.98, "Mo": -2.28}, "in_equilibrium_with": ["solid NbS₂ from the Materials Project"]}}, "ground_state": {"method": "r²SCAN+rVV10", "program": "our DFT code", "energy_above_hull_meV_per_atom": 0, "magnetic_order": "none"}, "notes_on_the_results": {"notes": ["Aligned by the mean electrostatic potential, HSE06's valence-band top lies 0.28 eV below r²SCAN+rVV10's, and its conduction-band bottom 0.18 eV above r²SCAN+rVV10's, whose gap is 1.02 eV with the supercell's settings. Unless it is said below, a deep level stays put while those edges move, so its depth changes by that edge's shift.", "The formation energies and levels are from single points in our DFT code with r²SCAN+rVV10, at the same k-point, on the structures that VASP relaxed: the perfect cell's and the defect's at charges of +1, 0 and −1. The elements' energies are our DFT code's too, as the chemical potentials are. The structures, the spins, the orbitals that decide which states count, the band masses and the changes in the larger supercell are VASP's. So are r²SCAN's own gap and band edges above.", "With r²SCAN+rVV10, VASP also relaxed the states that are stable or nearly so in a larger supercell, of 114 atoms whose images lie 13.8 Å apart, and corrected them likewise. That changed their energies by −0.05 eV at 0 and −0.06 eV at −1. The results include those changes, while the structures and any other state's energy are the first cell's. Counting from the valence-band top, the first cell alone gave (0/−1) shallow, about 0.086 eV from the valence-band top by a hydrogen-like model.", "The level (0/−1) is shallow: no deeper state of its hole was found by a search that began in PBEsol, and a hydrogen-like model with a calculated band mass of 0.74 free-electron masses binds it by roughly 0.086 eV.", "At a charge of −1, it has 6 S at 2.45 Å, where Mo had 6 S at 2.40 Å.", "With the Fermi level at the valence-band top, the formation energy is 0.53 eV at a charge of +1. By these runs that charge is never stable, and in a larger cell the defect may not keep it.", "With the Fermi level less than 1.23 eV below the conduction-band bottom its energy is below zero, so it would form until it had pushed the Fermi level back.", "The remaining notes are on the crystal's structure and ground state.", "At its size, the gap in r²SCAN+rVV10 is typically 20 to 40% too narrow, by our tests, and can be under half the real one."]}, "run_times": {"this_property": ["Our DFT code, r²SCAN single point, 2 runs (6 atoms): 4 s (98 k-points) and 9 s (432 k-points) on 4 vCPUs (Intel Xeon).", "Our DFT code, r²SCAN single point with band energies, 4 runs (6 atoms): from 7 s (98 k-points, bands at 8 k-points) to 11 s (98 k-points, bands at 79 k-points) on 4 vCPUs (Intel Xeon), summing to 34 s.", "Our DFT code, HSE06 single point with band energies (6 atoms, 243 k-points, bands at 4 k-points): 47 s on 16 vCPUs (Intel Xeon).", "Our DFT code, r²SCAN DFPT Γ-point phonons, permittivity and Born charges with their ground state (6 atoms, 243 k-points, 243-point k-mesh for the density and further k-points of its own for the field's response): 12 s on 16 vCPUs (Intel Xeon).", "pydefect, finite-size charge corrections, 10 runs: 2 to 3 s each on 4 vCPUs, summing to 22 s.", "Our DFT code, r²SCAN+rVV10 single point, 4 runs (54 atoms, 1 k-point): from 16 s (charged cell) to 32 s (spin-polarised) on 4 vCPUs (Intel Xeon), summing to 90 s.", "Our DFT code, r²SCAN+rVV10 single point with band energies (6 atoms, 243 k-points, bands at 4 k-points): 7 s on 4 vCPUs (Intel Xeon).", "Its runs, timed or not, include those on the perfect crystal, and any on an element, but not those behind its hull of competing phases."]}}